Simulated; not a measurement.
{"formula": "AgCd2GaSe4", "space_group": "Pmn2_1", "property": "surface energy and band edges", "of": {"face": "(1 1 0)", "termination": "Ag, with Se at 0.12 Å beneath it as cut"}, "method": {"name": "r²SCAN+rVV10 on a slab, with HSE06 for the band edges that are marked so", "program": "dft", "known_error": "In our tests on ten faces, ionisation energies were on average 0.4 eV off in HSE06 and 0.8 in r²SCAN, and up to 1.1 and 1.7 too low (MgO), and seven faces' affinities 0.3 and 0.4 eV off on average, and up to 0.9 and 1.2; the surface energy is untested."}, "notes": ["The cut breaks 5.2 Cd–Se (2.64 to 2.65 Å) and 2.6 Ag–Se (2.65 Å) bonds per nm², for the two new faces together.", "The slab is bare and stoichiometric. A learned potential (PET-OMat) chose its cut and starting positions, from which r²SCAN+rVV10 relaxed it, with its middle held. A reconstruction may have been missed.", "The remaining notes are on the crystal's structure and ground state.", "r²SCAN+rVV10 puts Cu's and Ag's filled d levels too high, so such a compound's gap is typically 0.6 to 1.1 eV too narrow, and can close."], "values": {"surface_energy_J_per_m2": 0.39, "ionisation_energy_eV": 5.78, "electron_affinity_eV": 4.8, "ionisation_energy_hse06_eV": 6.1, "electron_affinity_hse06_eV": 4.57, "gap_at_face_eV": 0.98, "tensile_surface_stress_averaged_over_directions_N_per_m": -0.1, "outer_atoms_move_out_from_slab_middle_A": {"Ag": -0.67}}, "structure": {"cell": {"a": 8.481, "b": 7.217, "c": 6.912}, "sites": [["Ag", "2a", 0, 0.1579, 0], ["Cd", "4b", 0.2466, 0.3252, 0.495], ["Ga", "2a", 0, 0.8228, 0.4997], ["Se", "2a", 0, 0.1367, 0.6183], ["Se", "2a", 0, 0.822, 0.1513], ["Se", "4b", 0.2369, 0.6744, 0.6128]], "relaxed_in": "r²SCAN+rVV10", "starting_structure": "a calculated one from the Open Quantum Materials Database", "slab": {"atoms": 48, "thickness_A": 16.5, "surface_cell": {"a": 6.91, "b": 11.14, "gamma": 90.0}}}, "ground_state": {"method": "r²SCAN+rVV10", "program": "dft", "energy_above_hull_meV_per_atom": 2, "magnetic_order": "none"}, "run_times": {"this_property": ["The learned potential PET-OMat, first guess at the structure, which DFT may not use (16 atoms): 11 s on 4 vCPUs (AMD EPYC).", "The learned potential PET-OMat, screening and relaxations of candidate slabs, 3 runs (at most 128 atoms): from 44 s (1 face) to 7.8 min (14 faces) on 16 vCPUs (AMD EPYC), summing to 9.4 min.", "r²SCAN+rVV10 relaxation in a fixed cell, 8 runs (cell with vacuum): from 39 s (32 atoms, 12 k-points, 6 steps) to 2.1 min (48 atoms, 16 k-points, 5 steps) on 16 vCPUs (AMD EPYC), summing to 8.9 min.", "r²SCAN+rVV10 single point, 13 runs: from 13 s (32 atoms, 6 k-points, cell with vacuum) to 83 s (48 atoms, 20 k-points, cell with vacuum) on 16 vCPUs (AMD EPYC), summing to 9.8 min.", "r²SCAN+rVV10 single point, 3 runs: from 44 s (16 atoms, 80 k-points) to 50 s (32 atoms, 6 k-points, cell with vacuum) on 4 vCPUs (AMD EPYC), summing to 2.4 min.", "r²SCAN+rVV10 single point with band energies, 4 runs (48 atoms, cell with vacuum): from 99 s (15 k-points, bands at 14 k-points) to 2.6 min (20 k-points, bands at 20 k-points) on 16 vCPUs (AMD EPYC), summing to 8.5 min.", "r²SCAN+rVV10 single point with band energies, 2 runs (16 atoms, bands at 1 k-point): 26 s (32 k-points) and 33 s (54 k-points) on 4 vCPUs (AMD EPYC).", "HSE06 single point (16 atoms, 32 k-points): 36 s on 32 vCPUs (AMD EPYC).", "HSE06 single point, 4 runs (32 atoms, cell with vacuum): from 2.0 min to 3.0 min (both of those: 6 k-points) on 16 vCPUs (AMD EPYC), summing to 9.8 min.", "Together these used 13 vCPU-hours.", "These runs were for 4 cuts of its faces together."]}}